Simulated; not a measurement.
{"material": "β-Al₀.₅Ga₁.₅O₃/β-Al₀.₇₅Ga₁.₂₅O₃ on β-Al₁.₂₅In₀.₂₅Ga₀.₅O₃(001)", "family": "junctions of β-Ga₂O₃'s alloys", "design": {"substrate": "beta-Al1.25In0.25Ga0.5O3", "face": "001", "first": "beta-Al0.5Ga1.5O3", "second": "beta-Al0.75Ga1.25O3"}, "junction": "β-Al₀.₅Ga₁.₅O₃/β-Al₀.₇₅Ga₁.₂₅O₃ on β-Al₁.₂₅In₀.₂₅Ga₀.₅O₃(001)", "structure": "β-gallia", "substrate": "β-Al₁.₂₅In₀.₂₅Ga₀.₅O₃", "face": "(001)", "method": {"program": "dft", "version": "0.2.0 for most permittivities and relaxations of superlattices", "settings": "PAW at 520 eV. Each layer is relaxed in r²SCAN as a strained bulk crystal. Its band edges are those of a dielectric-dependent hybrid, which is PBE0 with its share of exact exchange set once to the inverse of the layer's electronic permittivity in r²SCAN. r²SCAN adds the shifts from a finer k-mesh and from spin–orbit coupling. The potentials at the atoms of an r²SCAN superlattice line up the two layers, whose middles are held while the interfaces relax, and the barriers are the mean of its two interfaces'."}, "check_against_measurements": {"summary": "The barrier for electrons was compared with 10 measured junctions of β-(Al,Ga)₂O₃ on β-Ga₂O₃ (Bhuiyan et al., 2020, 2021 and 2023; Wakabayashi et al., 2018), each a valence offset from photoemission plus measured gaps, with up to 52% Al, which was rounded to eighths. Its mean error was 0.07 eV in a value and 0.12 eV in a change between two junctions, but nine of the ten come from one laboratory and are uncertain by 0.15 to 0.2 eV, and four are on (100), which isn't offered here since its calculated value depends by up to 0.2 eV on where the alloy's cell is cut. The barrier for holes, on which the type of alignment rests, failed its check, and the face's effect, alloys with In or more Al, other substrates and the gaps are unchecked.", "properties": {"barrier for electrons": {"bar": "met", "least_change_taken_as_resolved": "0.2 eV"}}, "failed": {"barrier for holes": "an error in a change of 0.133 eV, against a bar of 0.06 and 0.125 for predicting no change"}}, "warnings": "An alloy is one small ordered cell, the interfaces are undoped, and the atoms don't vibrate. Whether a layer could be grown, or would relax its strain, separate or take another structure, is untested.", "definitions": "The barrier for electrons is the second layer's conduction edge less the first's, and that for holes is the first's valence edge less the second's. Of the four methods, the last is the result, and the only one that the check against measurements speaks of. The substrate only sets the lattice in the plane. Strain is positive under tension, against a lattice that in an alloy is interpolated linearly between calculated ones.", "barriers_from_the_first_layer_into_the_second_eV": {"r²SCAN": {"electrons": 0.211, "holes": 0.021}, "HSE06": {"electrons": 0.202, "holes": 0.031}, "dielectric-dependent hybrid": {"electrons": 0.235, "holes": 0.086}, "that hybrid with spin–orbit coupling": {"electrons": 0.235, "holes": 0.086}}, "calculated_alignment": "between straddling and staggered, as one barrier is under 0.1 eV", "layers": [{"material": "β-Al₀.₅Ga₁.₅O₃", "is_an_ordered_model_of_an_alloy": true, "strains_along_the_cell_vectors_in_the_plane_percent": [0.12, -0.07], "principal_strains_in_the_plane_percent": [-0.07, 0.12], "strain_along_the_growth_percent": -0.07, "mean_bonds_A": {"Al–O": 1.941, "Ga–O": 1.99, "Ga–O in tetrahedra": 1.843}, "electronic_permittivity_r2scan": 3.56, "share_of_exact_exchange": 0.281, "orbitals_of_the_edges_r2scan": {"valence": {"O 2p": 0.984, "Ga 3d": 0.011}, "conduction": {"O 2s": 0.307, "O 2p": 0.046, "Al 3s": 0.075, "Ga 4s": 0.56, "Ga 4p": 0.012}}, "gap_eV": {"r²SCAN": 3.368, "HSE06": 4.498, "dielectric-dependent hybrid": 5.544, "that hybrid with spin–orbit coupling": 5.545}, "structure_before_relaxing_A": {"symbols": ["O", "O", "O", "O", "O", "O", "O", "O", "O", "O", "O", "O", "Al", "Ga", "Al", "Ga", "Ga", "Ga", "Ga", "Ga"], "cell": [[12.157, 0.0, 0.0], [0.0, 3.005, 0.0], [-1.38079, 0.0, 5.592066]], "positions": [[1.854018, 0.0, 0.615127], [7.932518, 1.5025, 0.615127], [5.675009, 0.0, 1.437161], [11.753509, 1.5025, 1.437161], [9.450434, 0.0, 2.443733], [3.371934, 1.5025, 2.443733], [1.325776, 0.0, 3.148333], [7.404276, 1.5025, 3.148333], [5.101201, 0.0, 4.154905], [-0.977299, 1.5025, 4.154905], [8.922192, 0.0, 4.976939], [2.843692, 1.5025, 4.976939], [7.590052, 0.0, 1.755909], [1.511552, 1.5025, 1.755909], [3.186158, 0.0, 3.836158], [9.264658, 1.5025, 3.836158], [10.779808, 0.0, 1.146374], [4.701308, 1.5025, 1.146374], [-0.003598, 0.0, 4.445693], [6.074902, 1.5025, 4.445693]]}, "structure_after_relaxing_A": {"symbols": ["O", "O", "O", "O", "O", "O", "O", "O", "O", "O", "O", "O", "Al", "Ga", "Al", "Ga", "Ga", "Ga", "Ga", "Ga"], "cell": [[12.157, 0.0, 0.0], [0.0, 3.005, 0.0], [-1.398238, 0.0, 5.589049]], "positions": [[1.878829, 0.0, 0.617633], [7.873427, 1.5025, 0.644373], [5.719967, -0.0, 1.439509], [11.763705, 1.5025, 1.44509], [9.375703, 0.0, 2.401959], [3.39507, 1.5025, 2.482618], [1.38306, 0.0, 3.18709], [7.363692, 1.5025, 3.106431], [5.038795, 0.0, 4.14954], [-1.004943, 1.5025, 4.143959], [8.879933, 0.0, 4.971415], [2.885335, 1.5025, 4.944675], [7.546516, 0.0, 1.752825], [1.5208, 1.5025, 1.77986], [3.212246, 0.0, 3.836224], [9.237962, 1.5025, 3.809188], [10.752588, 0.0, 1.147809], [4.706991, 1.5025, 1.142014], [0.006174, 0.0, 4.441239], [6.051771, 1.5025, 4.447035]]}}, {"material": "β-Al₀.₇₅Ga₁.₂₅O₃", "is_an_ordered_model_of_an_alloy": true, "strains_along_the_cell_vectors_in_the_plane_percent": [0.59, 0.47], "principal_strains_in_the_plane_percent": [0.47, 0.59], "strain_along_the_growth_percent": -0.43, "mean_bonds_A": {"Al–O": 1.941, "Ga–O": 1.992, "Ga–O in tetrahedra": 1.846}, "electronic_permittivity_r2scan": 3.45, "share_of_exact_exchange": 0.289, "orbitals_of_the_edges_r2scan": {"valence": {"O 2p": 0.98, "Ga 4p": 0.009}, "conduction": {"O 2s": 0.308, "O 2p": 0.051, "Al 3s": 0.132, "Ga 4s": 0.498, "Ga 4p": 0.009}}, "gap_eV": {"r²SCAN": 3.599, "HSE06": 4.731, "dielectric-dependent hybrid": 5.865, "that hybrid with spin–orbit coupling": 5.865}, "structure_before_relaxing_A": {"symbols": ["O", "O", "O", "O", "O", "O", "O", "O", "O", "O", "O", "O", "Al", "Al", "Al", "Ga", "Ga", "Ga", "Ga", "Ga"], "cell": [[12.157, 0.0, 0.0], [0.0, 3.005, 0.0], [-1.374082, 0.0, 5.552408]], "positions": [[1.854756, 0.0, 0.610765], [7.933256, 1.5025, 0.610765], [5.676733, 0.0, 1.426969], [11.755233, 1.5025, 1.426969], [9.453365, 0.0, 2.426402], [3.374865, 1.5025, 2.426402], [1.329553, 0.0, 3.126006], [7.408053, 1.5025, 3.126006], [5.106185, 0.0, 4.125439], [-0.972315, 1.5025, 4.125439], [8.928162, 0.0, 4.941643], [2.849662, 1.5025, 4.941643], [7.592158, 0.0, 1.743456], [1.513658, 1.5025, 1.743456], [3.19076, 0.0, 3.808952], [9.26926, 1.5025, 3.808952], [10.781183, 0.0, 1.138244], [4.702683, 1.5025, 1.138244], [0.001735, 0.0, 4.414164], [6.080235, 1.5025, 4.414164]]}, "structure_after_relaxing_A": {"symbols": ["O", "O", "O", "O", "O", "O", "O", "O", "O", "O", "O", "O", "Al", "Al", "Al", "Ga", "Ga", "Ga", "Ga", "Ga"], "cell": [[12.157, 0.0, 0.0], [0.0, 3.005, 0.0], [-1.411384, 0.0, 5.546167]], "positions": [[1.833653, -0.0, 0.665512], [7.857656, 1.5025, 0.62849], [5.70705, 0.0, 1.426643], [11.830916, 1.5025, 1.458166], [9.388531, 0.0, 2.381967], [3.33017, 1.5025, 2.4243], [1.362208, -0.0, 3.123522], [7.36499, 1.5025, 3.086312], [5.002109, -0.0, 4.093359], [-0.994424, 1.5025, 4.119425], [8.898391, 0.0, 4.956863], [2.845381, 1.5025, 4.892461], [7.549491, 0.0, 1.733445], [1.518601, 1.5025, 1.771516], [3.173021, 0.0, 3.782775], [9.247755, 1.5025, 3.795866], [10.809725, -0.0, 1.170664], [4.690236, 1.5025, 1.129713], [0.018697, 0.0, 4.427511], [6.022008, 1.5025, 4.393161]]}}], "superlattice": {"thicknesses_A": {"β-Al₀.₅Ga₁.₅O₃": 14.0, "β-Al₀.₇₅Ga₁.₂₅O₃": 13.9}, "atoms_held": [1, 4, 7, 10, 13, 16, 19, 21, 23, 25, 26, 28, 31, 34, 37, 39, 41, 44, 46, 48, 51, 53, 54, 56, 58, 60, 63, 66, 69, 72, 75, 78, 80, 82, 85, 88, 91, 93, 95, 98], "structure_before_relaxing_A": {"symbols": ["O", "O", "O", "O", "O", "O", "O", "O", "O", "O", "O", "O", "O", "O", "O", "O", "O", "O", "O", "O", "O", "O", "O", "O", "O", "O", "O", "O", "O", "O", "Al", "Al", "Al", "Ga", "Ga", "Ga", "Al", "Al", "Ga", "Ga", "Ga", "Ga", "Ga", "Ga", "Ga", "Ga", "Ga", "Ga", "Ga", "Ga", "O", "O", "O", "O", "O", "O", "O", "O", "O", "O", "O", "O", "O", "O", "O", "O", "O", "O", "O", "O", "O", "O", "O", "O", "O", "O", "O", "O", "O", "O", "Al", "Al", "Al", "Al", "Al", "Al", "Al", "Ga", "Ga", "Ga", "Ga", "Ga", "Ga", "Ga", "Ga", "Ga", "Ga", "Ga", "Ga", "Ga"], "cell": [[12.157, 0.0, 0.0], [0.0, 3.005, 0.0], [5.132945, 0.0, 27.83804]], "positions": [[1.878829, 0.0, 0.617633], [12.637591, 0.0, 6.206682], [11.239353, 0.0, 11.795731], [7.873427, 1.5025, 0.644373], [6.475189, 1.5025, 6.233422], [5.076951, 1.5025, 11.822471], [5.719967, 0.0, 1.439509], [4.321729, 0.0, 7.028558], [2.923491, 0.0, 12.617607], [11.763705, 1.5025, 1.44509], [10.365467, 1.5025, 7.034139], [8.967229, 1.5025, 12.623188], [9.375703, 0.0, 2.401959], [7.977465, 0.0, 7.991008], [6.579227, 0.0, 13.580057], [3.39507, 1.5025, 2.482618], [1.996832, 1.5025, 8.071667], [12.755594, 1.5025, 13.660716], [1.38306, 0.0, 3.18709], [12.141822, 0.0, 8.776139], [7.363692, 1.5025, 3.106431], [5.965454, 1.5025, 8.69548], [5.038795, 0.0, 4.14954], [3.640557, 0.0, 9.738589], [11.152057, 1.5025, 4.143959], [9.753819, 1.5025, 9.733008], [8.879933, 0.0, 4.971415], [7.481695, 0.0, 10.560464], [2.885335, 1.5025, 4.944675], [13.644097, 1.5025, 10.533724], [7.546516, 0.0, 1.752825], [6.148278, 0.0, 7.341874], [4.75004, 0.0, 12.930923], [1.5208, 1.5025, 1.77986], [12.279562, 1.5025, 7.368909], [10.881324, 1.5025, 12.957958], [3.212246, 0.0, 3.836224], [1.814008, 0.0, 9.425273], [9.237962, 1.5025, 3.809188], [7.839724, 1.5025, 9.398237], [10.752588, 0.0, 1.147809], [9.35435, 0.0, 6.736858], [7.956112, 0.0, 12.325907], [4.706991, 1.5025, 1.142014], [3.308753, 1.5025, 6.731063], [14.067515, 1.5025, 12.320112], [12.163174, 0.0, 4.441239], [10.764936, 0.0, 10.030288], [6.051771, 1.5025, 4.447035], [4.653533, 1.5025, 10.036084], [9.789366, 0.0, 17.411218], [8.377982, 0.0, 22.957385], [3.656369, 1.5025, 17.374196], [14.401985, 1.5025, 22.920363], [13.662763, 0.0, 18.172349], [12.251379, 0.0, 23.718516], [7.629629, 1.5025, 18.203872], [6.218245, 1.5025, 23.750039], [5.187244, 0.0, 19.127673], [15.93286, 0.0, 24.67384], [11.285883, 1.5025, 19.170006], [9.874499, 1.5025, 24.716173], [10.729305, 0.0, 14.323061], [9.317921, 0.0, 19.869228], [7.906537, 0.0, 25.415395], [4.575087, 1.5025, 14.285851], [15.320703, 1.5025, 19.832018], [13.909319, 1.5025, 25.378185], [14.369206, 0.0, 15.292898], [12.957822, 0.0, 20.839065], [11.546438, 0.0, 26.385232], [8.372673, 1.5025, 15.318964], [6.961289, 1.5025, 20.865131], [5.549905, 1.5025, 26.411298], [6.108488, 0.0, 16.156402], [4.697104, 0.0, 21.702569], [15.44272, 0.0, 27.248736], [12.212478, 1.5025, 16.092], [10.801094, 1.5025, 21.638167], [9.38971, 1.5025, 27.184334], [15.505204, 0.0, 18.479151], [14.09382, 0.0, 24.025318], [9.474314, 1.5025, 18.517222], [8.06293, 1.5025, 24.063389], [12.540118, 0.0, 14.982314], [11.128734, 0.0, 20.528481], [9.71735, 0.0, 26.074648], [6.457852, 1.5025, 14.995405], [5.046468, 1.5025, 20.541572], [15.792084, 1.5025, 26.087739], [6.608438, 0.0, 17.91637], [5.197054, 0.0, 23.462537], [12.645949, 1.5025, 17.875419], [11.234565, 1.5025, 23.421586], [9.385794, 0.0, 15.62705], [7.97441, 0.0, 21.173217], [6.563026, 0.0, 26.719384], [3.232105, 1.5025, 15.5927], [13.977721, 1.5025, 21.138867], [12.566337, 1.5025, 26.685034]]}, "structure_after_relaxing_A": {"symbols": ["O", "O", "O", "O", "O", "O", "O", "O", "O", "O", "O", "O", "O", "O", "O", "O", "O", "O", "O", "O", "O", "O", "O", "O", "O", "O", "O", "O", "O", "O", "Al", "Al", "Al", "Ga", "Ga", "Ga", "Al", "Al", "Ga", "Ga", "Ga", "Ga", "Ga", "Ga", "Ga", "Ga", "Ga", "Ga", "Ga", "Ga", "O", "O", "O", "O", "O", "O", "O", "O", "O", "O", "O", "O", "O", "O", "O", "O", "O", "O", "O", "O", "O", "O", "O", "O", "O", "O", "O", "O", "O", "O", "Al", "Al", "Al", "Al", "Al", "Al", "Al", "Ga", "Ga", "Ga", "Ga", "Ga", "Ga", "Ga", "Ga", "Ga", "Ga", "Ga", "Ga", "Ga"], "cell": [[12.157, 0.0, 0.0], [0.0, 3.005, 0.0], [5.132945, 0.0, 27.83804]], "positions": [[1.889532, 0.0, 0.621946], [12.637591, 0.0, 6.206682], [11.235045, -0.0, 11.791764], [7.864648, 1.5025, 0.644468], [6.475189, 1.5025, 6.233422], [5.080989, 1.5025, 11.819924], [5.715646, -0.0, 1.436344], [4.321729, 0.0, 7.028558], [2.927359, 0.0, 12.612424], [11.770039, 1.5025, 1.45647], [10.365467, 1.5025, 7.034139], [8.962064, 1.5025, 12.610014], [9.374328, -0.0, 2.403481], [7.977465, 0.0, 7.991008], [6.579022, 0.0, 13.579091], [3.396536, 1.5025, 2.485771], [1.996832, 1.5025, 8.071667], [12.749475, 1.5025, 13.644763], [1.384784, 0.0, 3.188942], [12.141822, 0.0, 8.776139], [7.362037, 1.5025, 3.105658], [5.965454, 1.5025, 8.69548], [5.039382, 0.0, 4.149515], [3.640557, 0.0, 9.738589], [11.151276, 1.5025, 4.144725], [9.753819, 1.5025, 9.733008], [8.879933, 0.0, 4.971415], [7.478484, 0.0, 10.556722], [2.885335, 1.5025, 4.944675], [13.64457, 1.5025, 10.530558], [7.543135, -0.0, 1.754035], [6.148278, 0.0, 7.341874], [4.755805, 0.0, 12.928475], [1.524653, 1.5025, 1.782763], [12.279562, 1.5025, 7.368909], [10.86977, 1.5025, 12.950749], [3.213094, -0.0, 3.838699], [1.814008, 0.0, 9.425273], [9.236851, 1.5025, 3.810988], [7.839724, 1.5025, 9.398237], [10.759718, -0.0, 1.159911], [9.35435, 0.0, 6.736858], [7.951614, -0.0, 12.32304], [4.702249, 1.5025, 1.141093], [3.308753, 1.5025, 6.731063], [14.069724, 1.5025, 12.315208], [12.163174, 0.0, 4.441239], [10.763657, 0.0, 10.028628], [6.051771, 1.5025, 4.447035], [4.654016, 1.5025, 10.035466], [9.784003, -0.0, 17.412549], [8.377982, 0.0, 22.957385], [3.662253, 1.5025, 17.379213], [14.401985, 1.5025, 22.920363], [13.662763, 0.0, 18.172349], [12.249724, -0.0, 23.717035], [7.629629, 1.5025, 18.203872], [6.218723, 1.5025, 23.757473], [5.187244, 0.0, 19.127673], [15.930584, -0.0, 24.671456], [11.285883, 1.5025, 19.170006], [9.87884, 1.5025, 24.720123], [10.733997, -0.0, 14.355817], [9.317921, 0.0, 19.869228], [7.911968, 0.0, 25.412793], [4.571751, 1.5025, 14.281166], [15.320703, 1.5025, 19.832018], [13.903753, 1.5025, 25.374146], [14.384731, 0.0, 15.303691], [12.957822, 0.0, 20.839065], [11.556997, 0.0, 26.392411], [8.365464, 1.5025, 15.308283], [6.961289, 1.5025, 20.865131], [5.536272, 1.5025, 26.414771], [6.107057, 0.0, 16.154491], [4.697104, 0.0, 21.702569], [15.417159, -0.0, 27.235531], [12.224512, 1.5025, 16.096064], [10.801094, 1.5025, 21.638167], [9.406698, 1.5025, 27.191836], [15.505204, 0.0, 18.479151], [14.088602, -0.0, 24.022304], [9.474314, 1.5025, 18.517222], [8.069326, 1.5025, 24.062009], [12.56087, 0.0, 14.990173], [11.128734, 0.0, 20.528481], [9.726568, 0.0, 26.083182], [6.45007, 1.5025, 14.990136], [5.046468, 1.5025, 20.541572], [15.781029, 1.5025, 26.078324], [6.607052, -0.0, 17.914797], [5.197054, 0.0, 23.462537], [12.647778, 1.5025, 17.8773], [11.234565, 1.5025, 23.421586], [9.370715, -0.0, 15.632171], [7.97441, 0.0, 21.173217], [6.554979, 0.0, 26.692463], [3.241282, 1.5025, 15.597132], [13.977721, 1.5025, 21.138867], [12.574304, 1.5025, 26.698018]]}}, "run_times": ["r²SCAN relaxation of a strained layer in the DFT code, 2 runs (20 atoms): 19 to 44 s each on 16 vCPUs (AMD EPYC, Intel Xeon).", "r²SCAN bands and permittivity of a strained layer in the DFT code, 2 runs (20 atoms): 68 to 69 s each on 16 vCPUs (AMD EPYC).", "r²SCAN, HSE06, dielectric-dependent hybrid and spin–orbit levels of a strained layer in the DFT code, 2 runs (20 atoms): 96 to 119 s each on 16 vCPUs (AMD EPYC, Intel Xeon).", "r²SCAN relaxation of the superlattice (100 atoms): 107 s on 16 vCPUs (AMD EPYC)."]}